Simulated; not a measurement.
{"formula": "Na2UO2(P2O7)", "space_group": "Pna2_1", "property": "point defect", "of": {"defect": "Cl on O's site", "site": ["O", "4a", 0.2247, 0.5343, 0.2505]}, "method": {"name": "r²SCAN supercell at one k-point, searched from several starting structures in PBEsol, corrected for its size, and set against HSE06's band edges", "program": "VASP 6.6.1, with our DFT code for the band edges and the permittivity, and pydefect 0.10.1 for the correction"}, "notes": ["The band edges are HSE06's, by our DFT code, 4.3 eV apart. Aligned by the mean electrostatic potential, HSE06's valence-band top lies 0.75 eV below r²SCAN's, and its conduction-band bottom 0.94 eV above r²SCAN's, whose gap is 2.62 eV with the supercell's settings. These values leave out spin–orbit coupling, which narrows the ground state's gap by 0.26 eV. Unless it is said below, a deep level stays put while those edges move, so its depth changes by that edge's shift.", "Only the nearest neighbours are listed, so longer bonds may be left out.", "The remaining notes are on the crystal's structure and ground state.", "Where empty 5f levels set the gap, that in r²SCAN can be far narrower than a hybrid functional's, and we haven't tested it against measurement.", "With spin–orbit coupling a gap in r²SCAN is usually too narrow, so it needn't be nearer the real one than the gap without."], "caution": "Some of these results are doubtful; see the notes after them.", "values": {"stable_charges": null, "transition_levels": null, "formation_energy_with_fermi_level_at_valence_band_top_eV": null, "formation_energy_with_fermi_level_in_mid_gap_eV": null}, "structure": {"cell": {"a": 13.317, "b": 8.089, "c": 6.976}, "sites": [["Na", "4a", 0.0327, 0.017, 0], ["Na", "4a", 0.1643, 0.265, 0.2672], ["U", "4a", 0.2001, 0.7507, 0.2601], ["P", "4a", 0.0767, 0.3421, 0.7604], ["P", "4a", 0.0972, 0.7113, 0.7601], ["O", "4a", 0.0109, 0.8308, 0.7567], ["O", "4a", 0.0214, 0.7533, 0.2515], ["O", "4a", 0.0437, 0.5314, 0.7764], ["O", "4a", 0.14, 0.2915, 0.9337], ["O", "4a", 0.1447, 0.3164, 0.5882], ["O", "4a", 0.1762, 0.9697, 0.264], ["O", "4a", 0.1613, 0.7121, 0.5798], ["O", "4a", 0.1639, 0.7334, 0.9357], ["O", "4a", 0.2247, 0.5343, 0.2505]], "relaxed_in": "r²SCAN", "starting_structure": "a measured one from the Crystallography Open Database"}, "ground_state": {"method": "r²SCAN", "program": "our DFT code", "energy_above_hull_meV_per_atom": 0, "magnetic_order": "none"}, "notes_on_the_results": {"notes": ["Charges from +1 to −1 were calculated, in a supercell of 112 atoms whose images lie 10.7 Å apart. There, at one mean-value k-point, away from Γ, VASP relaxed eleven defect structures with PBEsol, and then, with r²SCAN, the best at each charge that the defect held. A relaxation stops, often at its first step in the second functional, once it is predicted to gain under 4 meV more in the first or 8 meV in the second, and that gain is counted. One that runs out of steps may have up to 50 meV left. The size correction (after Kumagai and Oba) uses a static permittivity of 6.5 to 11.9 by axis. Of three sites it is on the one that is lowest at a charge of +1, by 0.90 and 1.09 eV in PBEsol. Its other charges were started only there, and on another site its levels may differ. Of the nine sites that O has, only three were calculated.", "The defect's levels aren't settled, since at a charge of −1 a run didn't finish or didn't settle.", "The study goes on without counting those runs of the defect, so none of the numbers below is settled. That leaves no calculated state at a charge of −1, though one there may be stable. It may lie far lower, so any formation energy below may be far too high, and any charge beyond those that were calculated is a guess. As the Fermi level rises through the gap, the defect's charge goes from +1 to 0. (+1/0) lies 2.12 eV above the valence-band top and 2.18 eV below the conduction-band bottom. A missing state could only deepen the donor level.", "At a charge of +1, it has 1 U at 2.43 Å, 1 Na at 2.62 Å and 2 O at 2.92 Å, where O had 1 U at 1.78 Å and 1 Na at 2.32 Å, and lies 0.6 Å off the site. At a charge of 0, with one unpaired electron and 90% of the atoms' spin on one U, it has 1 U at 2.51 Å, 1 Na at 2.63 Å, 2 O at 2.91 Å and 1 P at 3.04 Å, where O had 1 U at 1.78 Å and 1 Na at 2.32 Å, and lies 0.7 Å off the site.", "Formation energy, not settled: 1.15 eV with the Fermi level in mid-gap (−0.97 eV at the valence-band top and 1.15 eV at the conduction-band bottom), under the conditions of growth that favour the defect most, with chemical potentials, counted from the elements at 0 K, of −1.20 eV for Cl and −1.79 eV for O, in equilibrium with solid NaCl from the Materials Project, solid NaPO₃ from the Materials Project and solid UO(PO₄) (structure by analogy). Where the energy is below zero, the defect would form until it had moved the Fermi level.", "At a charge of +1 the defect can capture an electron from the conduction-band bottom, which frees 2.18 eV. Its luminescence isn't settled, since its levels aren't, so these numbers are only for information. The atoms then move, by 2.6 amu^½ Å in mass-weighted distance, and give 0.84 eV to phonons, so the emission peaks at 1.35 eV. Of that relaxation, 0.33 eV is the correction for the cell's size, mostly for the ions' polarisation beyond it. The motion and its forces are only those within the cell. By the forces that set off that motion, the phonons' mean energy is 67 meV, and so the Huang–Rhys factor is 12. That makes the band 0.56 eV wide at half its height in the cold, and 0.60 eV at 300 K. The two states' parabolas cross 0.54 eV up, which is the classical barrier to capture without light. Any error in HSE06's gap passes into these energies.", "At a charge of −1 at least one starting structure didn't settle, or rearranged the whole cell, and is left out. Much of the conduction-band bottom lies on U, whose 5f levels r²SCAN misplaces, so the defect's levels are less sure than usual.", "The remaining notes are on the crystal's structure and ground state.", "The ground state's band edges weren't searched for again with spin–orbit coupling, so its gap with that may be too wide."], "on_the_method": {"known_error": "Twenty donors' levels were 0.15 eV from measured ones on average, but the seven deeper than 0.1 eV were 0.4 off and the worst 1.4; formation energies were 0.5 eV off for Schottky and Frenkel pairs, nearly all in halides, and a like calculation of neutral oxygen vacancies was 0.8 eV off."}}, "run_times": {"this_property": ["Our DFT code, r²SCAN single point (56 atoms, 18 k-points): 14 s on 16 vCPUs (AMD EPYC).", "Our DFT code, HSE06 single point (56 atoms, 18 k-points): 4.5 min on 32 vCPUs (AMD EPYC).", "Our DFT code, r²SCAN single point with band energies (56 atoms, 32 k-points, bands at 4 k-points): 23 s on 16 vCPUs (AMD EPYC).", "Our DFT code, r²SCAN DFPT Γ-point phonons, permittivity and Born charges with their ground state (56 atoms, 24 k-points, 96-point k-mesh for the field's response in a reduced basis): 2.3 h on 16 vCPUs (AMD EPYC).", "pydefect, finite-size charge corrections, 7 runs: 2 to 3 s each on 4 vCPUs, summing to 16 s.", "Its runs, timed or not, include those on the perfect crystal, and any on an element, but not those behind its hull of competing phases."]}}